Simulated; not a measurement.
{"formula": "La3RhTe2", "space_group": "I4/mmm", "property": "Bader charges", "method": {"name": "r²SCAN+rVV10, with Bader's analysis of the density", "program": "our DFT code", "known_error": "In our tests on over 100 crystals, our DFT code's and VASP's mean charges of an element differed by 0.01 e in the median, and by about 0.3 e at most, in perchlorates, where our DFT code's match a calculation with all the electrons."}, "notes": ["Sites are numbered by element in the order of the structure's list, and are given only where an element's atoms differ by 0.05 e or more.", "A Bader charge is not an oxidation state: in a salt it's usually smaller, and in an alloy it also counts how the atoms share the space.", "Our own script averages the atoms' charges, and gives any maximum of the density on a bond between two like atoms of a non-metal or metalloid to those atoms.", "Electrons between the atoms, as in an electride, count as an atom's unless the density has a maximum there.", "The values leave out spin–orbit coupling."], "values": {"mean_charges_e": {"La": 1.49, "Rh": -1.84, "Te": -1.31}, "charges_of_unlike_sites_e": {"La1": 1.54, "La2": 1.47}, "mean_basin_volumes_Å3": {"La": 24.1, "Rh": 35.1, "Te": 41.8}}, "structure": {"cell": {"a": 4.524, "c": 18.672}, "sites": [["La", "2a", 0, 0, 0], ["La", "4e", 0, 0, 0.3579], ["Rh", "2b", 0, 0, 0.5], ["Te", "4e", 0, 0, 0.1747]], "relaxed_in": "r²SCAN+rVV10", "starting_structure": "a calculated one from the Alexandria database"}, "ground_state": {"method": "r²SCAN+rVV10", "program": "our DFT code", "energy_above_hull_meV_per_atom": 61, "magnetic_order": "none"}, "run_times": {"this_property": ["Our DFT code, r²SCAN+rVV10 single point with Bader charges (6 atoms, 512 k-points): 27 s on 4 vCPUs (AMD EPYC)."]}}